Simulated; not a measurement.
{"formula": "GaCrAsO6", "space_group": "P4_2nm", "property": "Bader charges", "method": {"name": "r²SCAN+U (U = 1 eV on Cr), with Bader's analysis of the density", "program": "our DFT code", "known_error": "In our tests on over 100 crystals, our DFT code's and VASP's mean charges of an element differed by 0.01 e in the median, and by about 0.3 e at most, in perchlorates, where our DFT code's match a calculation with all the electrons."}, "notes": ["A Bader charge is not an oxidation state: in a salt it's usually smaller, and in an alloy it also counts how the atoms share the space.", "Our own script averages the atoms' charges, and gives any maximum of the density on a bond between two like atoms of a non-metal or metalloid to those atoms.", "The remaining notes are on the crystal's structure and ground state.", "r²SCAN+U can choose the wrong magnetic order, or give one to a crystal that really has none."], "values": {"mean_charges_e": {"Ga": 2.07, "Cr": 2.12, "As": 2.91, "O": -1.18}, "mean_basin_volumes_Å3": {"Ga": 6.7, "Cr": 6.8, "As": 5.9, "O": 11.0}}, "structure": {"cell": {"a": 4.417, "c": 8.721}, "sites": [["Ga", "2a", 0, 0, 0], ["Cr", "2a", 0, 0, 0.3307], ["As", "2a", 0, 0, 0.6647], ["O", "4c", 0.1882, 0.1882, 0.5043], ["O", "4c", 0.1957, 0.1957, 0.8239], ["O", "4c", 0.206, 0.206, 0.1684]], "relaxed_in": "r²SCAN+U (U = 1 eV on Cr)", "starting_structure": "a calculated one from the Alexandria database"}, "ground_state": {"method": "r²SCAN+U", "program": "our DFT code", "energy_above_hull_meV_per_atom": 36, "magnetic_order": "ferromagnetic"}, "notes_on_the_results": {"notes": ["The remaining notes are on the crystal's structure and ground state.", "In our tests on oxides of tetravalent or pentavalent Cr, so narrow a gap in r²SCAN with a U was typically a quarter of HSE06's. So it may be several times too narrow, though the only one that we could set against measurement was too wide."]}, "run_times": {"this_property": ["Our DFT code, r²SCAN+U single point with Bader charges (18 atoms, 288 k-points, spin-polarised): 26 s on 16 vCPUs (AMD EPYC)."]}}